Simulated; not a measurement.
{"formula": "LiTaTe3O12", "space_group": "P1", "property": "refractive index and optical absorption", "method": {"name": "r²SCAN by independent particles, moved to HSE06's gap, without excitons, local fields, phonons or spin–orbit coupling", "program": "dft", "known_error": "In our tests on 54 crystals with direct gaps over 1.2 eV, it missed the refractive index measured below the gap by 3% on average, while Abbe numbers were about a quarter too high, and absorption near the edge was often only half the measured."}, "notes": ["If p, d or f levels of Te form a band edge, spin–orbit coupling mixes them, which can brighten a weak or forbidden transition, though not one that parity forbids, and can shrink the spread between polarisations.", "The onsets share the error of HSE06's gap. In our tests on 25 oxides of early transition metals to which it gave 2 to 4 eV, HSE06 missed the measured gap, mostly an edge of absorption, by 0.4 eV on average, and was usually too wide.", "The remaining notes are on the crystal's structure and ground state.", "The gap in r²SCAN is typically 20 to 30% too narrow, by our tests."], "values": {"refractive_index_at_long_wavelengths": 2.04, "electronic_permittivity": 4.15, "refractive_index_at_589_nm": 2.09, "refractive_index_at_589_nm_by_polarisation": {"at 32° from a": 2.08, "at 43° from c": 2.09, "at 41° from b": 2.11}, "birefringence_at_long_wavelengths": 0.027, "birefringence_at_589_nm": 0.036, "abbe_number": 24, "onset_of_direct_absorption_at_1_per_μm_eV": 3.92, "onset_above_band_gap_eV": 0.43, "onset_of_direct_absorption_at_10_per_μm_eV": 4.35, "direct_absorption_at_589_nm_per_μm": 0, "efficiency_of_an_ideal_solar_cell_0.5_μm_thick_by_direct_absorption_percent": 0.3}, "structure": {"cell": {"a": 5.051, "b": 5.303, "c": 7.332, "alpha": 86.44, "beta": 89.95, "gamma": 89.89}, "sites": [["Li", "1a", -0.0025, -0.0097, -0.0036], ["Ta", "1a", 0.9919, 0.5665, 0.7783], ["Te", "1a", 0.4915, 0.0717, 0.7822], ["Te", "1a", 0.4993, 0.0709, 0.2888], ["Te", "1a", 0.997, 0.5663, 0.2872], ["O", "1a", 0.1139, 0.5709, 0.5292], ["O", "1a", 0.1877, 0.8827, 0.2214], ["O", "1a", 0.1869, 0.2535, 0.8505], ["O", "1a", 0.2972, 0.777, 0.8448], ["O", "1a", 0.3071, 0.3762, 0.2209], ["O", "1a", 0.3675, 0.0703, 0.5332], ["O", "1a", 0.6258, 0.0741, 0.039], ["O", "1a", 0.6761, 0.3773, 0.7334], ["O", "1a", 0.6878, 0.7625, 0.353], ["O", "1a", 0.802, 0.8894, 0.7409], ["O", "1a", 0.8095, 0.2574, 0.3506], ["O", "1a", 0.8898, 0.5846, 0.043]], "relaxed_in": "r²SCAN", "starting_structure": "a guess, made by putting other elements into another crystal's structure, and relaxing or resizing it with learned potentials"}, "ground_state": {"method": "r²SCAN", "program": "dft", "energy_above_hull_meV_per_atom": 4, "magnetic_order": "none"}, "notes_on_the_results": {"notes": ["Every transition is moved up by 1.03 eV, which makes the least direct gap 3.51 eV, as in HSE06. That is also its band gap, to within 0.02 eV. The calculated cell is nearly 2 copies of a smaller one, whose bands it folds together, so the least direct gap here may be an indirect gap of that smaller cell.", "The transition across r²SCAN's least direct gap, at Γ in this cell's folded zone, is weak: its Kane energy 2|p|²/m is 0.01 eV, as a mean over polarisations. The first transition at that point whose mean Kane energy is 1 eV or more lies 0.50 eV higher.", "Direct absorption that is under 1 per μm, but can still matter in a thick piece, begins at the least direct gap of 3.51 eV.", "Some polarisation reaches 1 per μm at 3.87 eV, and at 4.04 eV all of them do, a spread of 0.17 eV. The first polarisation lies at 19° from c and the last at 45° from a, 60° apart.", "Up to 11 eV, the mean ε₂, smoothed by 0.1 eV, has peaks of 3.0 at 5.2 eV and 4.4 at 7.1 eV."]}, "run_times": {"this_property": ["HSE06 single point with band energies (17 atoms, 60 k-points, bands at 7 k-points): 56 s on 16 vCPUs (Intel Xeon).", "r²SCAN single point with independent-particle optics (17 atoms, 90 k-points, 45-point k-mesh for the optics, 119 bands, k·p interpolation between the k-points): 2.1 min on 4 vCPUs (Intel Xeon).", "r²SCAN single point with independent-particle optics (17 atoms, 90 k-points, 1 k-point for the optics, 29 empty bands): 70 s on 4 vCPUs (Intel Xeon).", "Together these used 28 vCPU-minutes."]}}